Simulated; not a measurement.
{"title": "A matched pair for the selective deposition of Ru: Ru(dmbd)(CO)₃, with no inhibitor, on Ru(0001) and on crystalline HfO₂", "precursor": "Ru(dmbd)(CO)₃ [tricarbonyl(2,3-dimethylbutadiene)ruthenium]", "co-reactant": "H₂ [hydrogen]", "series": ["Selective deposition: each precursor, with no inhibitor, on two surfaces. The first is bare Ru(0001), and the second is hydroxylated monoclinic HfO₂(-111), with 2.3 terminal OH and 2.3 bridging OH per nm²", "Selective deposition: Ru(dmbd)(CO)₃ [tricarbonyl(2,3-dimethylbutadiene)ruthenium], with no inhibitor, on two surfaces. The first is bare Ru(0001), and the second is each member in turn"], "method": "Plane-wave PAW DFT, on periodic slabs. Learned potentials quenched any glass and proposed the poses and paths, and r²SCAN+rVV10 refined the lowest, so it gives the structures, bond lengths and charges. The other functionals' energies are single points on those structures, with hybrids only where the slab has a gap. A lower pose or path may exist, and only a few sorts of first reaction were searched.", "known_errors": "Such calculations failed our test of whether they predict a measured selectivity. A kinetic rule, which we fixed beforehand, turned their energies into a call of growth on one surface, on the other, or with no selectivity. It was right for 22 of 50 published cases (44%), where always saying “no selectivity” is right for 25. Of the 25 selective cases it got 6 and had 3 backwards, and it called 9 of the other 25 selective. Where all the functionals agreed it was right for 19 of 38. On 24 further cases it got 11, as does that same guess. This tests the slabs, the energies and that rule together, and says nothing of any one energy's accuracy. The simpler comparisons of rates that are given here weren't tested themselves, and neither they nor the methods' agreement should be read as a forecast of whether or where a film grows. Each surface is one small, ideal patch, which is taken to stay as it is. A rate is that of the most reactive site that was found, however scarce, so a face with few such sites can seem as reactive as one with many. Steps, grain boundaries, dirt, later reactions, the precursor's decomposition in the gas and the growth of nuclei are left out, so a ratio of first steps' rates isn't a film's selectivity. This method's transition states missed our check against measurements: r²SCAN+rVV10 put 18 of 19, mostly of small molecules on silicon and metals, lower against the gas than experiments do, and was off by 0.38 eV on average (76% of their mean size, or 3.7 decades in a rate at 250 °C), and rev-vdW-DF2 by 0.30 eV (59%). A second check judged r²SCAN+rVV10's mean errors by pass marks that we fixed beforehand. Its measurements are mostly of small molecules, and its desorptions mostly of weakly bound ones, near 200 K. The 55 free-energy barriers to desorption from metals were 22% off, mostly too high, which passes, but is no better than guessing one value for all (rev-vdW-DF2 was 30% off, mostly too low, and misses). Without Au and Ag r²SCAN+rVV10's error is 32%, which would miss. The 31 on bare oxides and graphite were 18% off, which passes (rev-vdW-DF2 was 29% off, and misses). The 20 prefactors of desorption were 1.5 decades off, mostly too high, which only just passes, but is no better than guessing one value for all. The 16 free-energy barriers to a first reaction on metals were 26% off, mostly too low, which misses (rev-vdW-DF2 was 26% off, mostly too low, and misses). The 14 free-energy barriers to a layer's decomposition on metals were 51% off, mostly too high, which misses, and is no better than guessing one value for all (rev-vdW-DF2 was 50% off, and misses). The worst was four times too high, in a perfect layer that left its fragments no free site, and 3 more layers gave no value. The 10 chances that a precursor reacts at a collision were 4.2 decades off, too high in 8, which misses, and is no better than guessing one value for all (rev-vdW-DF2 was 4.0 decades off, too high in 8, and misses). About half of those references are our estimates from the dose that saturates a face, whereas the calculation is for its best site. The 12 chances that H₂ or CH₄ reacts at a collision with a metal were 1.6 decades off, too high in 12, which passes (rev-vdW-DF2 was 1.0 decades off, too high in 10, and passes). The 43 full layers' densities were 27% off, which misses. On metals the outcome was right for 42 of 43 molecules that react on heating, and 18 of 27 that leave whole, which misses. Another 5 of its slowest cases hadn't ended. No rate was checked for a precursor of Mo, Ru or Hf, on a native oxide, or for any precursor on a layer.", "definitions": "Energies are electronic ones, in eV, with no zero-point term. A binding energy, a top and a reaction energy count from the surface and the molecule apart, and are negative where they lie lower. A reaction's top is its highest saddle, or what stands in for one, and its products may lie higher still. Its barrier is that top above the whole molecule's bound state, as it's given. No barrier was searched between that state and the gas or a path's start, so the desorption barrier is taken as the binding's size. A reaction's values are those of the site where its path was followed, and its product may lie lower at another. A table of the fastest reaction's rates takes each method's own fastest at each temperature. A star marks what is bound to the surface, and ·H a molecule or ligand that has taken up a hydrogen.", "rates": {"about": "Rates are by transition-state theory, from each named method's energies on r²SCAN+rVV10's structures, with a value for each temperature. The spread is the range of the methods' logarithms. rev-vdW-DF2 and optB88-vdW are close kin, so their agreement shows little. Gases are ideal, with their translation, rigid rotation, symmetry number and spin. Calculated vibrations are r²SCAN+rVV10's harmonic ones, of the whole molecule and of the surface's light atoms that it engages. A small imaginary one counts as real, and any under 50 cm⁻¹ is raised to that. Estimated vibrations come from a rule of ours, which turns a gas's rigid motions into soft vibrations and is fitted to calculated ones, so their prefactors are only typical ones. On 919 calculated states, most of them outside that fit, it misses the free energy's thermal part by 12% on average (about 13-fold in a rate at 280 °C), and by far more with bulky ligands, so it's shifted to match a like calculated state where there is one. Every site is taken to cover 0.2 nm², to match the calculated one, to ignore its neighbours and to trap each molecule that strikes it while it's empty. Desorption follows from that by detailed balance. “At once” marks a constant over kT/h, about 10¹³ s⁻¹, where this theory fails and no spread is given. A reaction's rate is how fast an unreacted site is converted for good, if that were its only reaction. A product can fall back until its by-product leaves, or until a further step uses it up, which is assumed to take a second. Only the time that a site spends unreacted is counted, so a rate can exceed that step's. A reaction with no barrier, whose product lies below the bound molecule, is taken straight from the gas, with no wait as that molecule, so its rate is an upper limit. An H atom that splits off an arriving molecule on a metal is assumed not to return. The rate includes the wait for a molecule, so it can't exceed the collisions, and methods that all reach that limit may still differ on the barrier. Tunnelling, other conformers and a weakly bound molecule's free gliding are left out, so the spread isn't the whole error. These are single steps on an ideal face, and not rates of growth.", "celsius": [150, 250, 350], "pressures_Pa": {"precursor": 10, "co-reactant": 100}}, "surfaces": {"Ru(0001)": {"is": "bare Ru(0001)", "work_function_eV": {"r²SCAN+rVV10": 5.15}}, "crystalline HfO₂": {"is": "hydroxylated monoclinic HfO₂(-111), with 2.3 terminal OH and 2.3 bridging OH per nm²", "note": "A terminal OH can lean over to bridge two Hf at almost no change of energy, so an adsorbate can move it. On the like face of ZrO₂ every OH is bridging.", "slab's_band_edges_from_the_vacuum_eV": {"r²SCAN+rVV10": {"highest_filled": -7.01, "lowest_empty": -2.15}, "HSE06-D3(BJ)": {"highest_filled": -7.74, "lowest_empty": -1.76}}}}, "precursor_on_the_clean_surfaces": {"Ru(0001)": {"cell": "1.01 nm², 64 atoms before the gas, 3×3 k-points and 540 eV", "whole_molecule": {"held_by": "9 bonds between its C and the face's Ru, 3 bonds between its O and the face's Ru and 3 bonds between its Ru and the face's Ru", "shortest_distances_Å": {"its C to the face's Ru": 2.13, "its O to the face's Ru": 2.13, "its Ru to the face's Ru": 2.76}, "its_most_stretched_bond": "C–O, by 9%", "bader_charge_of_the_bound_molecule_e": -1.48, "binding_energy_eV": {"r²SCAN+rVV10": -4.14, "rev-vdW-DF2": -3.49, "optB88-vdW": -3.22, "spread": "0.92 eV (22%)"}, "vibrations": "calculated", "desorption": {"log10_prefactor_per_second_at_250_C": 20.8, "log10_rate_constant_per_second": {"r²SCAN+rVV10": [-28.4, -19.0, -12.6], "rev-vdW-DF2": [-20.7, -12.7, -7.4], "optB88-vdW": [-17.4, -10.1, -5.1], "spread": [11.0, 8.9, 7.5]}}}, "fastest_reaction_by_r²SCAN+rVV10_at_250_C": {"equation": "Ru(dmbd)(CO)₃ → Ru(dmbd)(CO)₂* + CO*", "doubts": ["Some of these results are doubtful; see the notes after them."], "sort": "scission of its Ru–CO bond", "bader_charge_of_the_gas's_atoms_at_its_end_e": -1.04, "reaction_energy_eV": {"r²SCAN+rVV10": -4.6, "rev-vdW-DF2": -3.95, "optB88-vdW": -3.8, "spread": "0.80 eV (17%)"}, "vibrations": "calculated", "notes_on_the_results": {"doubts": ["No barrier was found on the path to its product, so its rate is an upper limit.", "Its reaction energy is that of a lower form of the product, to which no way was calculated."]}}, "other_reactions": [{"equation": "Ru(dmbd)(CO)₃ → C₉H₉O₃Ru* + H*, by C–H scission", "doubts": ["Some of these results are doubtful; see the notes after them."], "r²SCAN+rVV10": {"top_eV": -3.85, "reaction_energy_eV": -4.82}, "notes_on_the_results": {"doubts": ["In its product's settled form a further bond (Ru–C) is 43% longer than in the gas, and so has all but parted.", "Its reaction energy is that of a lower form of the product, to which no way was calculated."]}}]}, "crystalline HfO₂": {"cell": "1.31 nm², 126 atoms before the gas, 1×1 k-points and 540 eV", "whole_molecule": {"held_by": "2 bonds between its O and the face's Hf", "shortest_distances_Å": {"its O to the face's Hf": 2.48}, "bader_charge_of_the_bound_molecule_e": 0.01, "binding_energy_eV": {"r²SCAN+rVV10": -1.13, "rev-vdW-DF2": -0.81, "optB88-vdW": -1.09, "HSE06-D3(BJ)": -1.12, "ωB97M-V": -1.11, "spread": "0.32 eV (28%)"}, "vibrations": "calculated", "desorption": {"log10_prefactor_per_second_at_250_C": 18.9, "log10_rate_constant_per_second": {"r²SCAN+rVV10": [6.7, 9.1, 10.6], "rev-vdW-DF2": [10.6, 12.2, "at once"], "optB88-vdW": [7.3, 9.5, 11.0], "HSE06-D3(BJ)": [6.8, 9.2, 10.7], "ωB97M-V": [7.0, 9.3, 10.9], "spread": [3.9, 3.1, null]}}}, "fastest_reaction_by_r²SCAN+rVV10_at_250_C": {"equation": "Ru(dmbd)(CO)₃ → RuC₉H₁₀O₃*, with new covalent bonds, and then H₂O leaves to the gas, having formed from the face's own OH groups", "doubts": ["Some of these results are doubtful; see the notes after them."], "sort": "a reaction in which the face's O–H bond parts", "lengths_at_its_top_Å": {"O–H, parting": 1.46, "C–O, forming": 1.98}, "barrier_eV": {"r²SCAN+rVV10": 0.79, "rev-vdW-DF2": 0.76, "optB88-vdW": 0.81, "HSE06-D3(BJ)": 0.89, "ωB97M-V": 0.96, "spread": "0.20 eV (25%)"}, "top_eV": {"r²SCAN+rVV10": -0.35, "rev-vdW-DF2": -0.04, "optB88-vdW": -0.28, "HSE06-D3(BJ)": -0.24, "ωB97M-V": -0.15, "spread": "0.31 eV (89%)"}, "reaction_energy_with_the_by_product_in_the_gas_eV": {"r²SCAN+rVV10": -0.03, "rev-vdW-DF2": 0.26, "optB88-vdW": 0.11, "HSE06-D3(BJ)": -0.05, "ωB97M-V": 0.16, "spread": "0.31 eV"}, "desorption_barrier_of_the_by_product_eV": {"r²SCAN+rVV10": 1.1, "rev-vdW-DF2": 0.92, "optB88-vdW": 0.98, "HSE06-D3(BJ)": 1.0, "ωB97M-V": 1.09, "spread": "0.18 eV (16%)"}, "vibrations": "calculated", "log10_prefactor_per_second_at_250_C": 11.8, "notes_on_the_results": {"doubts": ["Its by-product was taken away and the rest relaxed. A short scan of any bond that held it met nothing harder than the reaction itself, but no saddle was searched for, so the rate is an upper limit."]}}, "other_reactions": [{"equation": "Ru(dmbd)(CO)₃ → Ru(dmbd)(CO)₂* + CO", "r²SCAN+rVV10": {"top_eV": 0.42, "reaction_energy_with_the_by_product_in_the_gas_eV": 0.22}}, {"equation": "O–H* + Ru(dmbd)(CO)₃ → O–Ru(CO)₃(dmbd·H)*", "doubts": ["Some of these results are doubtful; see the notes after them."], "r²SCAN+rVV10": {"top_eV": 0.73, "reaction_energy_eV": -0.56}, "notes_on_the_results": {"doubts": ["At 250 °C its product mostly falls back.", "Another proposed path, which might be lower, came to nothing in DFT.", "A path with a saddle 0.46 eV lower was passed over, for its poorer product or its other stages.", "Its reaction energy is that of a lower form of the product, to which no way was calculated."]}}]}}, "co_reactant_on_the_clean_surface": {"Ru(0001)": {"cell": "1.01 nm², 64 atoms before the gas, 3×3 k-points and 510 eV", "doubts": ["Some of these results are doubtful; see the notes after them."], "whole_molecule": {"held_by": "2 bonds between its H and the face's Ru", "shortest_distances_Å": {"its H to the face's Ru": 1.7}, "its_most_stretched_bond": "H–H, by 28%", "bader_charge_of_the_bound_molecule_e": -0.07, "binding_energy_eV": {"r²SCAN+rVV10": -0.68, "rev-vdW-DF2": -0.51, "optB88-vdW": -0.43, "spread": "0.25 eV (37%)"}, "vibrations": "calculated", "desorption": {"log10_prefactor_per_second_at_250_C": 14.7, "log10_rate_constant_per_second": {"r²SCAN+rVV10": [7.1, 8.5, 9.5], "rev-vdW-DF2": [9.1, 10.2, 10.9], "optB88-vdW": [10.1, 11.0, 11.6], "spread": [3.0, 2.5, 2.1]}}}, "fastest_reaction_by_r²SCAN+rVV10_at_250_C": {"equation": "H₂ → H* + H*", "doubts": ["Some of these results are doubtful; see the notes after them."], "sort": "scission of its H–H bond", "lengths_at_its_top_Å": {"H–H, parting": 1.17}, "bader_charge_of_the_gas's_atoms_at_its_end_e": -0.56, "barrier_eV": {"r²SCAN+rVV10": 0.02, "rev-vdW-DF2": 0.03, "optB88-vdW": 0.04, "spread": "0.02 eV"}, "top_eV": {"r²SCAN+rVV10": -0.66, "rev-vdW-DF2": -0.48, "optB88-vdW": -0.38, "spread": "0.28 eV (42%)"}, "reaction_energy_eV": {"r²SCAN+rVV10": -1.38, "rev-vdW-DF2": -1.17, "optB88-vdW": -1.04, "spread": "0.34 eV (25%)"}, "vibrations": "calculated", "notes_on_the_results": {"doubts": ["By r²SCAN+rVV10 at 250 °C its H could return within a second, so its rate holds only if that H is carried off."]}}, "log10_rate_of_the_fastest_reaction_per_site_per_second": {"r²SCAN+rVV10": [6.3, 6.2, 6.2], "rev-vdW-DF2": [6.3, 6.2, 6.2], "optB88-vdW": [6.3, 6.2, 6.2], "spread": [0.0, 0.0, 0.0]}, "notes_on_the_results": {"doubts": ["The bound molecule has a bond far longer than in the gas (H–H, by 28%), so it's only loosely called whole."]}}}, "comparison": {"about": "These are calculated steps on ideal slabs, and no forecast of whether or where a film grows, even where the methods agree. A rule that we built on such steps called 22 of 50 published cases of selective deposition rightly (44%), where always saying “no selectivity” gets 25. What follows comes from the same states as the rates above. The precursor's uptake is how often an empty site gains it for at least a second. Where the bound molecule stays that long, every collision is assumed to count, less any that a calculated saddle before that state turns back. Otherwise it's the collisions times the chance of its likeliest reaction that leaves its central atom there. It has a range where a product can fall back or carry that atom off, or where the whole molecule, if it ignored its neighbours, would fill most sites but leaves within a second, as the further step that uses that state up takes a second or no time. Where r²SCAN+rVV10 has a by-product leave within that second, its calculated exit is the further step, and gives no range.", "log10_of_the_precursor's_uptake_on_Ru(0001)_over_that_on_crystalline HfO₂": {"r²SCAN+rVV10": [4.2, 4.6, 4.9], "rev-vdW-DF2": [7.7, 7.4, 7.3], "optB88-vdW": [5.7, 5.6, 5.6], "spread": [3.5, 2.8, 2.4]}, "at_250_C": "By r²SCAN+rVV10, on Ru(0001) the precursor binds by 4.1 eV and stays, and is assumed to be taken up at every collision, which is an upper limit, as any barrier on its way in is left out. On crystalline HfO₂ the precursor is taken up by reacting (Ru(dmbd)(CO)₃ → RuC₉H₁₀O₃*, with new covalent bonds, and then H₂O leaves to the gas, having formed from the face's own OH groups), at about 10^0 s⁻¹. On crystalline HfO₂ part of that reaction's way has no calculated top, so the rate may be too high. Its calculated uptake is at least tenfold faster on Ru(0001) by all 3 methods."}}